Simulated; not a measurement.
{"formula": "Ag2GeF7", "space_group": "C2/c", "property": "orbital make-up of the electronic states", "method": {"name": "r²SCAN, with Löwdin's projections of the states", "program": "our DFT code", "known_error": "In our tests on 61 crystals, our DFT code and VASP agreed within 0.05 eV on a centre and 1 point on a share nine times in ten, but another choice of orbitals often changes a share by 10 to 60% of itself, and typically moves a centre by 0.1 eV, or by 0.3 for an early metal's d and 0.7 for a metal's p."}, "notes": ["Our DFT code projects the states on free atoms' orbitals, made orthogonal by Löwdin's method, and our own script averages over energy, so counts and shares are approximate.", "A shell's centre is the mean energy of the middle 80% of its filled states, over all its element's atoms, and its marks are the means around their 10% and 90% points. Its count includes its share of the bonds, so a formally empty shell has one too.", "What a shell has below the lowest energy that is counted, as in the 2s bands of N, O and F, is left out, so its count can be short.", "Energies are from the valence-band top, and states are counted down to −12 eV, or −17 for Ge 4s. A shell may have gaps between its marks, so its centre is a mean and needn't be a level. Weight in a distant band can pull a mark far out, and the centre too.", "The shares of the highest filled and the lowest empty state are means over any states that are degenerate with them. Those within 0.3 eV can differ, since a flatter band nearby can outweigh that state.", "The rest of the states lies in shells that aren't named, such as most elements' outer s, or in no orbital, as between the atoms. Most metals' empty p shells aren't projected on, so their neighbours' counts and shares take in part of that weight.", "The remaining notes are on the crystal's structure and ground state.", "r²SCAN can choose the wrong magnetic order, or give one to a crystal that really has none."], "caution": "The crystal's structure or ground state is in some doubt; see the notes after the results.", "structure": {"cell": {"a": 9.23, "b": 8.053, "c": 9.446, "beta": 113.19}, "sites": [["Ag", "8f", 0.116, 0.1781, 0.1255], ["Ge", "4e", 0, 0.8117, 0.25], ["F", "4e", 0, 0.2857, 0.25], ["F", "8f", 0.0865, 0.026, 0.8951], ["F", "8f", 0.0986, 0.3388, 0.895], ["F", "8f", 0.1682, 0.179, 0.6989]], "relaxed_in": "r²SCAN", "starting_structure": "a calculated one from the Alexandria database"}, "values": {"filled_shells": {"Ag 4d": {"electrons_per_atom": 9.6, "centre_eV": -1.44, "lower_mark_eV": -3.7, "upper_mark_eV": -0.5}, "Ge 4s": {"electrons_per_atom": 0.5, "centre_eV": -8.36, "lower_mark_eV": -8.4, "upper_mark_eV": -8.3}, "Ge 4p": {"electrons_per_atom": 0.7, "centre_eV": -5.71, "lower_mark_eV": -5.9, "upper_mark_eV": -4.4}, "F 2p": {"electrons_per_atom": 5.6, "centre_eV": -3.66, "lower_mark_eV": -5.8, "upper_mark_eV": -1.7}}, "shares_within_0.3_eV_of_the_valence_band_top_percent": {"Ag 4d": 66, "F 2p": 32, "the rest": 2}, "shares_within_0.3_eV_of_the_conduction_band_bottom_percent": {"Ag 4d": 62, "F 2p": 33, "the rest": 4}, "shares_of_the_highest_filled_state_percent": {"Ag 4d": 67, "F 2p": 32, "the rest": 2}, "shares_of_the_lowest_empty_state_percent": {"Ag 4d": 63, "F 2p": 33, "the rest": 4}}, "ground_state": {"method": "r²SCAN", "program": "our DFT code", "energy_above_hull_meV_per_atom": 63, "magnetic_order": "antiferromagnetic", "kind_of_order_is_decided_in_this_method": false}, "notes_on_the_results": {"notes": ["The remaining notes are on the crystal's structure and ground state.", "The crystal's relaxation moved far from the starting structure.", "The magnetic order is undecided, since the lowest states are too close to rank with confidence.", "The gap depends on the order: in r²SCAN and on the same k-points, another state, with a net moment of 1.0 μB per formula unit, has a gap that is 0.12 eV narrower.", "Where a spin is spread over several atoms, as here, the gap in r²SCAN was typically about half of HSE06's in our tests."]}, "run_times": {"this_property": ["Our DFT code, r²SCAN single point with density of states (20 atoms, 100 k-points, 700-point k-mesh for the density of states, spin-polarised): 3.3 min on 16 vCPUs (AMD EPYC)."]}}